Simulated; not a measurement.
{"formula": "InTiVF6", "space_group": "C2/c", "property": "orbital make-up of the electronic states", "method": {"name": "r²SCAN+U (U = 1.4 eV on Ti and 1 eV on V), with Löwdin's projections of the states", "program": "our DFT code", "known_error": "In our tests on eleven compounds of Cr to Ni, VASP's U, which acts on other orbitals than our DFT code's, gave the d states 1 to 9 points more of the valence edge, in one made the lowest empty state another band's, and moved the d states' centre up by up to 0.4 eV and the anion's p down by up to 0.6 in the five where those were compared, while another choice of orbitals often changes a share by 10 to 60% of itself."}, "notes": ["Our DFT code projects the states on free atoms' orbitals, made orthogonal by Löwdin's method, and our own script averages over energy, so counts and shares are approximate.", "A shell's centre is the mean energy of the middle 80% of its filled states, over all its element's atoms, and its marks are the means around their 10% and 90% points. Its count includes its share of the bonds, so a formally empty shell has one too.", "What a shell has below the lowest energy that is counted, as in the 2s bands of N, O and F, is left out, so its count can be short.", "Energies are from the valence-band top, and states are counted down to −12 eV, or −17 for In 5s. A shell may have gaps between its marks, so its centre is a mean and needn't be a level. Weight in a distant band can pull a mark far out, and the centre too.", "The U lowers the filled states of the shell that it acts on and raises the empty ones, so these figures depend on its size.", "The shares of the highest filled and the lowest empty state are means over any states that are degenerate with them. Those within 0.3 eV can differ, since a flatter band nearby can outweigh that state.", "The rest of the states lies in shells that aren't named, such as most elements' outer s, or in no orbital, as between the atoms. Most metals' empty p shells aren't projected on, so their neighbours' counts and shares take in part of that weight.", "These states are calculated without spin–orbit coupling, which would split In 5p.", "The remaining notes are on the crystal's structure and ground state.", "The crystal's structure is within 0.1 Å of space group P-31c.", "In our tests on five chlorides and bromides, the gap in r²SCAN with a U was up to 1.5 eV too narrow. We have tested no fluoride, whose gap may be several eV too narrow.", "r²SCAN+U can choose the wrong magnetic order, or give one to a crystal that really has none.", "With a U, an order of the d orbitals can distort a crystal far more than it really does."], "caution": "The crystal's structure or ground state is in some doubt; see the notes after the results.", "structure": {"cell": {"a": 5.479, "b": 9.568, "c": 11.656, "beta": 90.37}, "sites": [["In", "4a", 0, 0, 0], ["Ti", "4e", 0, 0.3359, 0.25], ["V", "4e", 0, 0.6692, 0.25], ["F", "8f", 0.1275, 0.4949, 0.1596], ["F", "8f", 0.1704, 0.191, 0.1597], ["F", "8f", 0.1913, 0.1818, 0.6567]], "relaxed_in": "r²SCAN+U (U = 1.4 eV on Ti and 1 eV on V)", "starting_structure": "a calculated one from the Alexandria database"}, "values": {"filled_shells": {"In 5s": {"electrons_per_atom": 1.9, "centre_eV": -2.76, "lower_mark_eV": -6.9, "upper_mark_eV": -2.2}, "In 5p": {"electrons_per_atom": 0.3, "centre_eV": -6.51, "lower_mark_eV": -7.4, "upper_mark_eV": -4.9}, "Ti 3d": {"electrons_per_atom": 1.9, "centre_eV": -4.05, "lower_mark_eV": -7.4, "upper_mark_eV": -0.6}, "V 3d": {"electrons_per_atom": 3.4, "centre_eV": -0.72, "lower_mark_eV": -6.6, "upper_mark_eV": 0.0}, "F 2p": {"electrons_per_atom": 5.6, "centre_eV": -6.3, "lower_mark_eV": -7.4, "upper_mark_eV": -5.4}}, "shares_within_0.3_eV_of_the_valence_band_top_percent": {"V 3d": 90, "F 2p": 7, "Ti 3d": 1, "the rest": 1}, "shares_within_0.3_eV_of_the_conduction_band_bottom_percent": {"Ti 3d": 88, "F 2p": 9, "In 5p": 1, "V 3d": 1, "the rest": 2}, "shares_of_the_highest_filled_state_percent": {"V 3d": 87, "F 2p": 9, "Ti 3d": 2, "the rest": 1}, "shares_of_the_lowest_empty_state_percent": {"Ti 3d": 87, "F 2p": 8, "In 5p": 3, "the rest": 1}}, "ground_state": {"method": "r²SCAN+U", "program": "our DFT code", "energy_above_hull_meV_per_atom": 75, "magnetic_order": "antiferromagnetic"}, "notes_on_the_results": {"notes": ["The remaining notes are on the crystal's structure and ground state.", "The crystal's relaxation began in space group P-31c with 18 atoms in the primitive cell, and didn't keep that symmetry.", "The electrons with a U may settle in several states, and this is the lowest that a search found in this cell."]}, "run_times": {"this_property": ["Our DFT code, r²SCAN+U single point with density of states (36 atoms, 45 k-points, 300-point k-mesh for the density of states, spin-polarised): 6.8 min on 16 vCPUs (AMD EPYC)."]}}